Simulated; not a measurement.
{"formula": "La8PdIn2", "space_group": "Immm", "property": "optical response and colour of a metal", "method": {"name": "r²SCAN", "program": "dft", "known_error": "In our tests on 21 metals, its reflectance near 633 nm missed the measured one by 4 percentage points in the median, but by 19 to 28 in copper, TiN and AuAl₂, and in an earlier test by 38 in VN."}, "notes": ["The spectrum is that of independent particles, without local fields or spin–orbit coupling. The free electrons' damping isn't calculated, but taken as 0.1 eV. The transitions between bands are smeared by 0.1 eV, and their lifetimes, which would smooth peaks and dips, are left out.", "A reflectance is a flat surface's at normal incidence, and the colour is that of its mirror reflection in daylight. They and ε are means over polarisations. The film is free-standing and has that mean ε, and the sunlight is AM1.5G. The sphere is far smaller than the wavelength, and a value for a range is a mean over photon energy.", "r²SCAN misplaces the f levels of La, so the transitions from or to them are unreliable.", "The lowest plasmon is taken as the first energy at which ε₁ rises through zero with an ε₂ under 2, or under 5 if that zero is sharp. The strongest peak of energy loss can lie far higher. Over 8 eV ε₁ often grazes zero, so the plasmon can be many eV wide, and another zero could have counted. Its energy hasn't been tested against measurement."], "structure": {"cell": {"a": 5.655, "b": 7.284, "c": 17.119}, "sites": [["La", "4g", 0, 0.2497, 0], ["La", "4i", 0, 0, 0.204], ["La", "8l", 0, 0.236, 0.3698], ["Pd", "2b", 0, 0.5, 0.5], ["In", "4j", 0.5, 0, 0.316]], "relaxed_in": "r²SCAN", "starting_structure": "a calculated one from the Alexandria database"}, "values": {"unscreened_plasma_energy_of_free_electrons_eV": 2.36, "least_unscreened_plasma_energy_over_polarisations_eV": 2.1, "polarisation_of_plasmon_and_onset": "along b", "lowest_plasmon_eV": 10.4, "interband_onset_eV": null, "reflectance_percent": {"450 nm": 60, "550 nm": 61, "633 nm": 62, "650 nm": 63}, "permittivity_at_633_nm": {"ε1": -7.7, "ε2": 21}, "interband_ε2": {"0.5 eV": 90, "0.75 eV": 53, "1 eV": 44, "1.25 eV": 39, "1.5 eV": 31, "2 eV": 21, "3 eV": 10, "5 eV": 5.3}, "plasmonic_quality_−ε1/ε2_at_633_nm": 0.36, "colour_CIELAB": {"L*": 82, "a*": 1, "b*": 1, "C*": 1}, "sunlight_absorbed_by_an_opaque_piece_percent": 36, "daylight_through_a_10_nm_film_percent": 23, "width_of_hyperbolic_range_eV": 0.0, "absorption_of_a_small_sphere_in_water_um2_per_um3": {"400 to 700 nm": 17, "700 to 1350 nm": 4.2}, "mean_interband_ε2_from_800_to_2500_nm": 48}, "ground_state": {"method": "r²SCAN", "program": "dft", "energy_above_hull_meV_per_atom": 58, "magnetic_order": "none"}, "notes_on_the_results": {"notes": ["The free electrons' plasma energy is 2.36 eV (2.1 along a, 2.8 along b and 2.1 along c). The plasmon is given for light polarised along b, where the crystal conducts best. That polarisation's ε₁ first rises through zero at 0.86 eV, but with an ε₂ of 46 that is too damped to count as a plasmon. The lowest zero that is sharp, or has little loss, is the plasmon at 10.40 eV.", "For light polarised along b, the ε₂ of the transitions between bands is already over 1 at 0.3 eV, the lowest energy that is looked at, so no onset is given. A clear window, in which it stays under 1 just above the plasmon, is looked for only where the plasmon lies under 5 eV.", "At 633 nm, depending on the polarisation, it reflects 64% along a, 60% along b and 63% along c, a contrast of 4 points.", "The absorption of a small sphere of it in water has no strong, clear peak between 0.5 and 5 eV, but rises to 99 μm² per μm³ by 5 eV. The sphere's plasmon needs ε₁ near −3.5 and a small ε₂.", "From 0.82 eV to 1.22 eV, ε₁ is negative for one polarisation and positive for another, and that is the widest of several such stretches. But to count as hyperbolic it has to be larger in size than ε₂ in both, and no such range is 0.05 eV wide. Within that stretch it comes nearest at 1.00 eV, where ε is 7.1 + 44i along a, 0.47 + 47i along b and −10 + 44i along c."]}, "run_times": {"this_property": ["r²SCAN single point with independent-particle optics (11 atoms, 200 k-points, 100-point k-mesh for the optics, 263 bands, k·p interpolation between the k-points): 3.4 min on 4 vCPUs (AMD EPYC)."]}}